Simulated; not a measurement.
{"molecule": "BCl(OiPr)", "what": "The cross section and rate for the ionisation of chloro(isopropoxo)boron by electrons, with its polarisability, in the gas", "formula": "C3H7BClO", "ligands": {"OiPr": "isopropoxo"}, "about": "Each species is calculated as one molecule in vacuum, in its lowest form found. Molecules are chosen to fill series, and some have never been made.", "series": ["The ions of MCl(OiPr), in the gas", "The ions of B(OiPr)X, in the gas", "The ions of BClX, in the gas", "The ions of BClₙ(OiPr), in the gas", "The ions of BCl₂₋ₙ(OiPr)ₙ, in the gas"], "method": {"structure": "The lowest form found of the neutral, a doublet, from starts that the learned potential OrbMol-v2 proposed. It was relaxed in ωB97X-D3(BJ), in PySCF.", "cross_section": "The binary-encounter-Bethe (BEB) model of Kim and Rudd (Phys. Rev. A 50, 3954), a formula with no fitted constant, on the binding and kinetic energies of Hartree–Fock orbitals from PySCF 2.15.1. Those are in def2-TZVP. The level with the largest share (97%) of the orbital that ωB97X-D3(BJ)'s ion lacks is moved to ωB97M-V's vertical ionisation energy, as is any that lies above that, and the others keep Hartree–Fock's energies, which are often too deep. The rates depend strongly on those levels, so they're rougher than the peak. It's the total over all the ions that a collision gives, but leaves out excitation followed by autoionisation. Orbitals of like energies are listed together. Atoms beyond Ne have that basis uncontracted, and SBKJC core potentials, after Huo and Kim (Chem. Phys. Lett. 319, 576). Ionisation from those cores is left out.", "on_G₀W₀'s_levels": "The same sum, on ωB97X-D3(BJ)'s orbitals in that basis, with their binding energies from PySCF's G₀W₀ (density-fitted, by analytic continuation), and with no level moved. Each estimates a band of the photoelectron spectrum, without spin–orbit coupling, though beyond about 20 eV a real band often breaks up into satellites. Levels that DFT puts deeper than 40 eV only keep DFT's energies, and are marked so. A level's make-up is Löwdin's, in the free atoms' orbitals. Each spin has levels of its own, which only roughly stand for the ion's multiplets.", "dipole_and_polarisability": "ωB97M-V without its VV10 term, in PySCF, with all electrons in x2c-TZVPPall and diffuse functions. The polarisability is the electronic part alone, from the dipole in small static fields."}, "checks_against_measurements": ["On 13 measured peak cross sections of main-group molecules (etchants, CO2 and halides of Si, Ga, Ge and Sn), BEB on Hartree–Fock's levels is off by a mean of 1.54 Å² (20.6%), and it misses the limits that were set beforehand (20% in values, 50% in their differences, and 85% of those with the right sign). Its mean signed error is -9.8%, and its largest is 3.71 Å². Its differences between related molecules are 38% off, and 10 of the 11 that are clearly not zero have the right sign. On those 13, BEB on G₀W₀'s levels is off by 22.7%, and misses the limits too. On 7 more (alcohols, oxides of nitrogen and C2H2), which are too few to judge, the two are off by 12.5% and 20.6%, or 16.1% and 19.5% with a rough value for SiMe4.", "The rates, and the cross sections away from the peak, aren't checked.", "On 240 measured photoelectron bands up to 20 eV, of 50 small closed-shell molecules with no metal (matched in order), G₀W₀ is off by a mean of 0.24 eV (1.6%) and at most 1.0 eV, which passes the limit of 3% that was set beforehand. On 58 measured first bands of closed shells, many with heavy atoms, G₀W₀ is off by a mean of 0.15 eV (1.3%) and at most 0.5 eV, which passes the limit of 3% that was set beforehand. Radicals' aren't checked.", "On 16 measured polarisabilities (of hydrides, halides, three metallocenes and OsO4), ωB97M-V is off by a mean of 0.31 Å³ (3.6%), which passes the limit of 6% that was set beforehand, as do its trends. It had no case like this one, so this counts as unchecked."], "vertical_ionisation_energy_eV": {"ωB97M-V": 7.99, "PBE0-D3(BJ)": 8.2, "r²SCAN-D4": 8.22, "B2GP-PLYP-D3(BJ)": 8.08, "CCSD(T)": 8.09}, "Hartree–Fock_orbitals_[binding_eV,kinetic_eV,electrons]": [[9.4, 30.4, 1, "moved to the ionisation energy"], [12.4, 35.7, 2], [12.5, 25.7, 1], [12.9, 29.3, 1], [13.3, 34.8, 3], [13.5, 32.5, 1], [14.6, 34.1, 3], [15.0, 32.3, 1], [15.1, 28.0, 2], [15.7, 43.0, 1], [15.9, 27.0, 1], [16.0, 38.3, 1], [16.6, 29.1, 1], [17.1, 39.4, 2], [17.5, 34.1, 2], [20.2, 41.2, 2], [22.6, 42.2, 2], [25.9, 35.3, 2], [29.0, 38.2, 2], [30.0, 17.7, 2], [38.0, 70.4, 2], [209.0, 296.8, 2], [306.3, 435.9, 6], [560.2, 794.3, 2]], "BEB_cross_section_Å²": {"8 eV": 0.00149, "10 eV": 0.24, "12 eV": 0.461, "15 eV": 1.35, "20 eV": 4.2, "30 eV": 8.69, "50 eV": 12.7, "70 eV": 13.6, "100 eV": 13.4, "200 eV": 10.8, "500 eV": 6.36, "1000 eV": 3.87}, "its_peak": {"eV": 78, "Å²": 13.7}, "BEB_rate_coefficient_for_Maxwellian_electrons_m³_per_s": {"kT = 2 eV": {"value": 3.3e-16, "with_the_methods'_highest_and_lowest_ionisation_energies": [2.9e-16, 3.3e-16]}, "kT = 3 eV": {"value": 2.4e-15, "with_the_methods'_highest_and_lowest_ionisation_energies": [2.2e-15, 2.4e-15]}, "kT = 5 eV": {"value": 1.6e-14, "with_the_methods'_highest_and_lowest_ionisation_energies": [1.5e-14, 1.6e-14]}, "kT = 10 eV": {"value": 8.6e-14, "with_the_methods'_highest_and_lowest_ionisation_energies": [8.5e-14, 8.6e-14]}}, "on_G₀W₀'s_levels": {"G₀W₀_levels_[binding_eV,kinetic_eV,electrons,make-up]": [[8.4, 31.0, 1, "34% B 2p, 31% B 2s"], [11.6, 41.2, 2, "49% Cl 3p, 31% O 2p"], [11.9, 29.4, 1, "79% Cl 3p"], [12.2, 32.4, 1, "68% Cl 3p"], [12.5, 35.9, 2, "40% C 2p, 31% H 1s"], [12.7, 31.2, 2, "39% C 2p, 35% Cl 3p"], [13.6, 34.1, 2, "40% C 2p, 30% H 1s"], [14.1, 34.6, 2, "40% C 2p, 25% H 1s"], [14.4, 28.4, 2, "59% C 2p, 35% H 1s"], [14.6, 43.2, 2, "40% O 2p, 30% C 2p"], [15.1, 27.2, 1, "53% Cl 3p"], [15.5, 28.3, 1, "53% Cl 3p"], [15.7, 37.7, 2, "46% C 2p, 31% O 2p"], [16.3, 32.7, 2, "55% C 2p"], [18.4, 39.0, 2, "39% C 2p, 29% O 2p"], [20.5, 44.2, 2, "27% O 2p, 24% C 2s"], [23.1, 36.2, 2, "48% C 2s, 32% H 1s"], [25.4, 40.0, 2, "52% C 2s"], [25.7, 17.7, 2, "70% Cl 3s"], [32.3, 70.7, 2, "63% O 2s"], [188.4, 296.3, 2, "99% B 1s", "DFT's"], [280.4, 435.5, 6, "99% C 1s", "DFT's"], [524.0, 793.8, 2, "100% O 1s", "DFT's"]], "BEB_cross_section_Å²": {"10 eV": 0.171, "12 eV": 0.407, "15 eV": 1.69, "20 eV": 5.03, "30 eV": 10.0, "50 eV": 14.2, "70 eV": 15.2, "100 eV": 14.8, "200 eV": 11.8, "500 eV": 6.92, "1000 eV": 4.19}, "its_peak": {"eV": 76, "Å²": 15.2}, "BEB_rate_coefficient_for_Maxwellian_electrons_m³_per_s": {"kT = 2 eV": 3.2e-16, "kT = 3 eV": 2.6e-15, "kT = 5 eV": 1.8e-14, "kT = 10 eV": 9.9e-14}, "agreement": "Its first level, at 8.37 eV, is 5% above ωB97M-V's vertical ionisation energy. Its peak is 11% above that on Hartree–Fock's levels, and its rate at kT = 3 eV is 12% above theirs."}, "in_ωB97M-V": {"dipole_moment_D": 2.92, "mean_polarisability_Å³": 11.2}, "atoms_in_ωB97X-D3(BJ)_Å": "B 0.000 0.000 0.000; Cl -0.034 -0.139 1.748; C -2.094 0.740 -2.616; C -0.693 1.022 -2.102; C -0.190 2.415 -2.441; O -0.718 0.900 -0.656; H -2.416 -0.274 -2.334; H -2.118 0.820 -3.714; H -2.809 1.463 -2.195; H 0.009 0.265 -2.491; H 0.820 2.575 -2.036; H -0.862 3.178 -2.017; H -0.153 2.549 -3.533", "run_times": ["ωB97X-D3(BJ) relaxations of a neutral species, with its vibrations, and its single points in four functionals and with spin–orbit coupling, and its ions at that structure, its Hartree–Fock orbitals and its dipole in small fields, in PySCF (13 atoms): 856 s on 4 vCPUs (AMD EPYC).", "ωB97X-D3(BJ) single points of a neutral and its cation, with the neutral's Hartree–Fock orbitals and G0W0 levels, in PySCF (13 atoms): 103 s on 4 vCPUs (AMD EPYC)."]}